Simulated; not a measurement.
{"material": "amorphous Mg₀.₇Ti₀.₃O₁.₃ on GaN", "family": "amorphous insulators on GaN and silicon carbide", "design": {"channel": "GaN", "host": "Mg", "guest": "Ti", "share": 0.3, "nitrogen": 0}, "what": "one cell of amorphous Mg₀.₇Ti₀.₃O₁.₃", "formula": "Mg37Ti16O69", "method": "Quenched from the melt with the learned potential PET-MAD, which also gave the vibrations, and relaxed with its cell in r²SCAN (our DFT code). The gap with vibrations is from one snapshot, so its difference from the gap at rest is noisy. A gap is at Γ. It passes over one filled level for every 20 anions, and up to as many empty ones that are spread over fewer than ten atoms. The optical permittivity is from r²SCAN in VASP.", "check_against_measurements": {"summary": "Barriers for holes were compared with 18 photoemission values from three groups, mostly of simple oxides on GaN. A change of insulator within one group's values was 0.63 eV off, against 1.03 eV for predicting no change, but among the metal oxides alone it was hardly better than predicting no change. Barriers for electrons failed the same check (1.6 eV off, no better than no change), and oxynitrides, the interface's own dipole and the other properties are unchecked.", "properties": {"barrier for holes": {"bar": "missed, with an error in a change of 0.63 eV, where 0.5 was allowed and predicting no change gives 1.03", "least_change_taken_as_resolved": "0.65 eV"}}, "failed": {"barrier for electrons": "an error in a change of 1.63 eV, against a bar of 0.50 and 1.60 for predicting no change"}}, "known_limit": "Against 12 measured cases on GaN and SiC, ten of this method's conduction edges were within about 0.8 eV, as often high as low. MgO's was about 3 eV too low, and that of an oxide of Al and Ti 1.5 eV too high. So a change in the barrier for electrons between insulators was no better than predicting none.", "caveats": ["By our own rule, a cell is partly crystallised if its cations' strongest Bragg peak is over half a perfect crystal's. Glassy ones have 0.15 to 0.4 of it, and some lie between.", "The hybrid's gaps of these glasses can miss those of real films by about 2 eV either way. Silica's is 9.9 eV against a measured 8.9 (Afanas'ev and Stesmans, 2000), and MgO's barriers on GaN are 2.3 eV for holes and 0.1 for electrons, against a measured 1.2 and 2.8 (Supardan and colleagues, 2019)."], "quench_ps": 13.8, "partly_crystallised": false, "density_g_cm3": 3.12, "optical_permittivity_zz": 3.396, "gap_ev": {"r2scan": 3.687, "hse06": 4.968, "dielectric_dependent_pbe0": 6.195, "dielectric_dependent_pbe0_with_vibrations": 5.986}, "cations": {"Mg": {"anions_around": 4.784, "median_bond_angstrom": 2.038}, "Ti": {"anions_around": 4.875, "median_bond_angstrom": 1.867}}, "largest_force_left_ev_angstrom": 0.028, "structure_from_learned_potential": {"lattice_angstrom": [[11.378, 0.0, 0.0], [0.0, 11.378, 0.0], [0.0, 0.0, 11.378]], "sites_fractional": [["Ti", 0.8098, 0.4151, 0.602], ["O", 0.5556, 0.4513, 0.8724], ["O", 0.6799, 0.8428, 0.5496], ["O", 0.0334, 0.619, 0.4888], ["Mg", 0.5779, 0.8581, 0.7354], ["O", 0.02, 0.466, 0.0363], ["O", 0.2156, 0.1046, 0.7614], ["Mg", 0.4463, 0.8587, 0.0359], ["Mg", 0.4545, 0.2839, 0.9176], ["Ti", 0.7417, 0.8442, 0.3881], ["Ti", 0.0558, 0.627, 0.816], ["O", 0.9052, 0.6646, 0.8422], ["O", 0.87, 0.4025, 0.4283], ["Mg", 0.7592, 0.7119, 0.6418], ["O", 0.5241, 0.9402, 0.8972], ["Mg", 0.2577, 0.8815, 0.4645], ["O", 0.6833, 0.3263, 0.6316], ["Ti", 0.9454, 0.097, 0.856], ["O", 0.4804, 0.9923, 0.6757], ["Mg", 0.8563, 0.4972, 0.0982], ["O", 0.6685, 0.6967, 0.7919], ["O", 0.5999, 0.8067, 0.1303], ["O", 0.1112, 0.2059, 0.4939], ["Mg", 0.8846, 0.5876, 0.4052], ["O", 0.2701, 0.8656, 0.7605], ["O", 0.2751, 0.8259, 0.0396], ["Mg", 0.6934, 0.1065, 0.3888], ["O", 0.9331, 0.1165, 0.0521], ["O", 0.3631, 0.1344, 0.9432], ["O", 0.4708, 0.7035, 0.9466], ["Mg", 0.8105, 0.972, 0.6238], ["Mg", 0.1899, 0.5899, 0.4184], ["O", 0.4455, 0.8833, 0.4382], ["O", 0.6804, 0.063, 0.0539], ["Mg", 0.2407, 0.1832, 0.6072], ["Mg", 0.7727, 0.2069, 0.0805], ["O", 0.1097, 0.4728, 0.798], ["O", 0.0634, 0.8795, 0.1377], ["Mg", 0.7049, 0.3075, 0.8169], ["O", 0.7744, 0.8519, 0.9899], ["Ti", 0.2189, 0.1976, 0.9005], ["Ti", 0.0531, 0.0433, 0.1288], ["O", 0.7262, 0.9561, 0.7756], ["Ti", 0.2367, 0.8291, 0.202], ["Mg", 0.9838, 0.3624, 0.7775], ["O", 0.9601, 0.0728, 0.6977], ["Mg", 0.372, 0.0055, 0.8103], ["O", 0.3005, 0.0522, 0.5129], ["Mg", 0.8602, 0.8357, 0.8403], ["O", 0.1009, 0.8956, 0.5445], ["Mg", 0.5014, 0.6154, 0.8001], ["Mg", 0.5376, 0.2859, 0.5583], ["O", 0.9539, 0.33, 0.6144], ["O", 0.693, 0.2347, 0.2747], ["O", 0.2916, 0.3349, 0.8507], ["O", 0.5547, 0.1352, 0.4816], ["Mg", 0.1778, 0.3108, 0.2296], ["Mg", 0.0619, 0.3801, 0.4722], ["O", 0.0399, 0.2329, 0.8768], ["O", 0.8261, 0.432, 0.7729], ["O", 0.3337, 0.516, 0.3356], ["O", 0.1062, 0.4398, 0.311], ["O", 0.3682, 0.3032, 0.5971], ["O", 0.189, 0.2856, 0.0553], ["Mg", 0.6391, 0.7392, 0.9665], ["Ti", 0.7227, 0.9156, 0.1239], ["O", 0.2783, 0.7179, 0.5203], ["O", 0.7142, 0.5904, 0.0278], ["O", 0.7104, 0.4658, 0.2343], ["Ti", 0.4574, 0.0198, 0.5248], ["Ti", 0.0109, 0.7659, 0.5569], ["O", 0.5135, 0.3264, 0.0825], ["Mg", 0.1241, 0.8633, 0.9691], ["Mg", 0.3024, 0.674, 0.951], ["Mg", 0.6606, 0.638, 0.2019], ["O", 0.801, 0.16, 0.8665], ["O", 0.3812, 0.7431, 0.2363], ["O", 0.1302, 0.691, 0.9345], ["O", 0.8916, 0.7773, 0.4231], ["Ti", 0.3708, 0.586, 0.1992], ["O", 0.3027, 0.257, 0.3355], ["O", 0.6525, 0.9601, 0.3092], ["Mg", 0.0756, 0.5522, 0.1845], ["Mg", 0.0102, 0.2899, 0.0476], ["O", 0.643, 0.7208, 0.3571], ["Mg", 0.3189, 0.0938, 0.1036], ["Mg", 0.265, 0.4397, 0.7023], ["O", 0.5181, 0.5385, 0.1638], ["O", 0.1104, 0.7115, 0.6914], ["O", 0.166, 0.0529, 0.0158], ["Ti", 0.2998, 0.7277, 0.6781], ["O", 0.15, 0.6997, 0.2597], ["O", 0.2184, 0.4514, 0.5315], ["O", 0.4048, 0.9692, 0.1653], ["O", 0.8939, 0.8176, 0.6604], ["O", 0.7379, 0.3614, 0.9968], ["O", 0.1047, 0.1479, 0.2348], ["O", 0.8267, 0.0675, 0.4841], ["O", 0.0035, 0.9375, 0.8692], ["Mg", 0.1975, 0.1098, 0.3777], ["Mg", 0.4998, 0.8786, 0.2716], ["Mg", 0.9562, 0.1617, 0.5491], ["Mg", 0.769, 0.567, 0.8592], ["O", 0.3221, 0.5938, 0.7746], ["O", 0.8919, 0.3191, 0.1688], ["O", 0.4715, 0.7304, 0.6621], ["O", 0.2724, 0.547, 0.0766], ["O", 0.8328, 0.871, 0.2303], ["O", 0.5023, 0.3815, 0.4186], ["O", 0.213, 0.9423, 0.3107], ["Mg", 0.1823, 0.443, 0.9672], ["Mg", 0.5531, 0.3604, 0.2551], ["O", 0.7821, 0.5679, 0.56], ["Ti", 0.342, 0.3744, 0.4381], ["Mg", 0.9731, 0.7718, 0.2504], ["Ti", 0.6472, 0.052, 0.888], ["Mg", 0.1117, 0.9557, 0.7138], ["Mg", 0.528, 0.7465, 0.4986], ["Ti", 0.8017, 0.3511, 0.2918], ["Ti", 0.6039, 0.4483, 0.0263], ["O", 0.9105, 0.6088, 0.2273], ["O", 0.5776, 0.1872, 0.8417]]}, "structure_after_r2scan": {"lattice_angstrom": [[11.552, -0.006, 0.143], [-0.006, 11.347, -0.211], [0.143, -0.211, 11.249]], "sites_fractional": [["Ti", 0.8084, 0.4131, 0.6009], ["O", 0.5521, 0.449, 0.869], ["O", 0.6811, 0.8459, 0.5585], ["O", 0.0299, 0.6164, 0.4881], ["Mg", 0.5801, 0.8603, 0.7338], ["O", 0.0172, 0.4656, 0.0343], ["O", 0.2156, 0.1021, 0.7607], ["Mg", 0.4478, 0.8597, 0.0382], ["Mg", 0.4534, 0.2871, 0.9156], ["Ti", 0.7483, 0.8527, 0.3907], ["Ti", 0.058, 0.6275, 0.816], ["O", 0.9093, 0.6657, 0.8471], ["O", 0.8698, 0.4019, 0.4258], ["Mg", 0.7596, 0.7143, 0.6403], ["O", 0.5235, 0.9416, 0.8986], ["Mg", 0.2618, 0.8774, 0.4637], ["O", 0.6811, 0.3262, 0.6282], ["Ti", 0.9471, 0.0987, 0.8567], ["O", 0.4783, 0.9901, 0.6771], ["Mg", 0.8504, 0.4948, 0.0936], ["O", 0.6688, 0.6952, 0.7905], ["O", 0.5992, 0.8073, 0.1336], ["O", 0.1124, 0.2015, 0.4961], ["Mg", 0.8815, 0.5888, 0.4063], ["O", 0.2681, 0.8637, 0.7687], ["O", 0.278, 0.8292, 0.0413], ["Mg", 0.6923, 0.1092, 0.3958], ["O", 0.9401, 0.1159, 0.0497], ["O", 0.3629, 0.1388, 0.9409], ["O", 0.4718, 0.7036, 0.9464], ["Mg", 0.8128, 0.969, 0.6286], ["Mg", 0.1858, 0.5845, 0.4161], ["O", 0.4467, 0.8799, 0.44], ["O", 0.6847, 0.0647, 0.0582], ["Mg", 0.2391, 0.1836, 0.609], ["Mg", 0.7805, 0.208, 0.0596], ["O", 0.1084, 0.4714, 0.7926], ["O", 0.0644, 0.8789, 0.1368], ["Mg", 0.7041, 0.3069, 0.815], ["O", 0.7727, 0.8499, 0.9933], ["Ti", 0.2201, 0.1996, 0.9015], ["Ti", 0.0561, 0.0427, 0.1261], ["O", 0.7279, 0.9568, 0.7818], ["Ti", 0.2257, 0.8194, 0.201], ["Mg", 0.9814, 0.3615, 0.7759], ["O", 0.9582, 0.0692, 0.6957], ["Mg", 0.3714, 0.0039, 0.813], ["O", 0.3019, 0.0512, 0.5128], ["Mg", 0.8665, 0.8366, 0.8459], ["O", 0.1045, 0.8928, 0.5446], ["Mg", 0.5033, 0.6142, 0.7966], ["Mg", 0.5329, 0.2928, 0.5584], ["O", 0.9484, 0.3245, 0.6103], ["O", 0.6868, 0.2412, 0.2916], ["O", 0.2891, 0.3362, 0.8498], ["O", 0.5518, 0.1369, 0.4875], ["Mg", 0.1806, 0.3072, 0.2306], ["Mg", 0.0595, 0.3754, 0.4725], ["O", 0.0412, 0.2341, 0.8739], ["O", 0.8253, 0.431, 0.7727], ["O", 0.3278, 0.5099, 0.3267], ["O", 0.1012, 0.4354, 0.3104], ["O", 0.3632, 0.3067, 0.5978], ["O", 0.1844, 0.2886, 0.0549], ["Mg", 0.6381, 0.7386, 0.9674], ["Ti", 0.7197, 0.9179, 0.1303], ["O", 0.2773, 0.7145, 0.5199], ["O", 0.7129, 0.5919, 0.0265], ["O", 0.7067, 0.4683, 0.2371], ["Ti", 0.456, 0.0207, 0.5271], ["Ti", 0.0123, 0.7647, 0.558], ["O", 0.5112, 0.332, 0.0827], ["Mg", 0.1348, 0.8655, 0.9603], ["Mg", 0.3055, 0.6736, 0.9487], ["Mg", 0.6628, 0.6409, 0.2036], ["O", 0.8046, 0.165, 0.8736], ["O", 0.3726, 0.7443, 0.2353], ["O", 0.1348, 0.6901, 0.9354], ["O", 0.8937, 0.7805, 0.4249], ["Ti", 0.3715, 0.5855, 0.1948], ["O", 0.3038, 0.2537, 0.3321], ["O", 0.6525, 0.9612, 0.3126], ["Mg", 0.064, 0.5455, 0.1889], ["Mg", 0.0119, 0.2917, 0.0491], ["O", 0.6533, 0.7247, 0.3609], ["Mg", 0.3251, 0.0895, 0.1014], ["Mg", 0.2645, 0.4385, 0.7002], ["O", 0.5203, 0.5468, 0.1632], ["O", 0.1096, 0.7132, 0.6924], ["O", 0.1724, 0.0502, 0.0149], ["Ti", 0.3028, 0.7262, 0.6776], ["O", 0.1389, 0.695, 0.2597], ["O", 0.215, 0.4504, 0.5287], ["O", 0.4233, 0.9819, 0.1635], ["O", 0.8946, 0.8156, 0.6641], ["O", 0.7334, 0.3647, 0.9939], ["O", 0.1064, 0.1448, 0.238], ["O", 0.8246, 0.0544, 0.4819], ["O", 0.0083, 0.9394, 0.8694], ["Mg", 0.2029, 0.1069, 0.3764], ["Mg", 0.498, 0.8844, 0.2719], ["Mg", 0.9569, 0.1528, 0.5454], ["Mg", 0.7722, 0.5723, 0.8559], ["O", 0.3234, 0.5935, 0.7711], ["O", 0.8829, 0.3179, 0.161], ["O", 0.4716, 0.7306, 0.6612], ["O", 0.2792, 0.5471, 0.0691], ["O", 0.8318, 0.8718, 0.2321], ["O", 0.497, 0.3883, 0.4216], ["O", 0.2182, 0.9375, 0.3104], ["Mg", 0.1794, 0.4458, 0.9645], ["Mg", 0.5544, 0.362, 0.2565], ["O", 0.7831, 0.5662, 0.562], ["Ti", 0.3395, 0.375, 0.4363], ["Mg", 0.9679, 0.7715, 0.2474], ["Ti", 0.6451, 0.0516, 0.8939], ["Mg", 0.1147, 0.9558, 0.7139], ["Mg", 0.5374, 0.7516, 0.4989], ["Ti", 0.7961, 0.3535, 0.291], ["Ti", 0.6007, 0.4515, 0.0234], ["O", 0.9045, 0.6069, 0.2277], ["O", 0.5812, 0.1866, 0.8458]]}, "run_times": ["r²SCAN and HSE06 on the channel's crystal in our DFT code (4 atoms): 11 s on 16 vCPUs (Intel Xeon).", "melt, quench and vibrations of the glass with PET-MAD, 6 runs (122 atoms): 1,985 to 2,418 s each on 4 vCPUs (AMD EPYC).", "r²SCAN relaxation of the glass in our DFT code, 6 runs (122 atoms): 182 to 402 s each on 16 vCPUs (Intel Xeon).", "levels of the glass in our DFT code, once with HSE06 and twice with dielectric-dependent PBE0, 6 runs (122 atoms): 478 to 880 s each on 16 vCPUs (Intel Xeon).", "melt and quench of the insulator on the channel with PET-MAD, 10 runs (301 atoms): 1,250 to 1,647 s each on 16 vCPUs (AMD EPYC).", "r²SCAN relaxation of the stack in our DFT code, 10 runs (391 atoms): 407 to 955 s each on 16 vCPUs (Intel Xeon)."]}